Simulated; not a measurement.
{"formula": "CaMn2Si2C", "space_group": "P4/mmm", "property": "plasma frequency and Fermi velocity", "method": {"name": "r²SCAN", "program": "The DFT code and BoltzTraP2 26.3.1", "known_error": "In our tests on 28 metals, its plasma frequencies missed the measured ones by 13% in the median and were mostly too high, most of all in the magnets Fe and FeSn, at 1.7 and 2.6 times the measured."}, "notes": ["BoltzTraP2 interpolated the bands from 126 irreducible k-points. The sums over the Fermi surface are at 300 K, without spin–orbit coupling. The plasma frequency is Drude's, unscreened. All electrons are taken to have one mean free path λ, which isn't calculated. Correlations that make electrons heavier are left out.", "These are the figures of the magnetic order that is given, and can change much with that order.", "The remaining notes are on the crystal's structure and ground state.", "r²SCAN can give a metal moments that are too large, or that the real one lacks, and can choose the wrong order."], "values": {"plasma_frequency_eV": 2.6, "rms_fermi_velocity_1e5_m_per_s": 2.93, "resistivity_times_mean_free_path_1e-16_ohm_m2": 23.9, "lowest_plasma_frequency_eV": 1.56, "highest_plasma_frequency_eV": 2.99, "resistivity_times_mean_free_path_along_best_axis_1e-16_ohm_m2": 18.6, "resistivity_times_mean_free_path_along_worst_axis_1e-16_ohm_m2": 56.0}, "structure": {"cell": {"a": 3.993, "c": 5.393}, "sites": [["Ca", "1a", 0, 0, 0], ["Mn", "2e", 0, 0.5, 0.5], ["Si", "2h", 0.5, 0.5, 0.224], ["C", "1b", 0, 0, 0.5]], "relaxed_in": "r²SCAN", "starting_structure": "a calculated one, made by putting other elements into a structure from the Materials Project or the Crystallography Open Database and relaxing it with the learned potential PET-OMat"}, "ground_state": {"method": "r²SCAN", "program": "dft", "energy_above_hull_meV_per_atom": 139, "magnetic_order": "antiferromagnetic"}, "notes_on_the_results": {"notes": ["The plasma frequency is 2.99 eV in the ab plane and 1.56 along c, with a root mean square of 2.60. On their own k-mesh, these sums have 0.43 states per eV and atom at the Fermi level.", "The resistivity times λ is 18.6 × 10⁻¹⁶ Ω m² in the ab plane and 56.0 along c, with a harmonic mean of 23.9."]}, "run_times": {"this_property": ["r²SCAN single point with band energies, 3 runs (12 atoms, 486 k-points, spin-polarised): from 17 s (bands at 50 k-points) to 35 s (bands at 320 k-points) on 16 vCPUs (AMD EPYC), summing to 70 s.", "BoltzTraP2, band interpolation and Boltzmann transport, 2 runs (12 atoms, 12 bands): 4 s (126 irreducible k-points) and 5 s (50 irreducible k-points) on 4 vCPUs (AMD EPYC).", "Together these used 19 vCPU-minutes."]}}